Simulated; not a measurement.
{"material": "amorphous Ge₂₁Te₅₁Se₂₈", "nominal_atomic_percent": {"Ge": 21.0, "Se": 28.0, "Te": 51.0}, "how_its_cells_were_made": "A learned potential (a NEP) cooled 6 melts of about 100 atoms (starting temperature 1200 K) at 0.7 K/ps, under 0.3 GPa, and another, PET-MAD, annealed them. VASP, in r²SCAN+rVV10 without spin, then relaxed each glass's atoms and volume at 0 K. The melts were cooled under a load, which was chosen to bring six trial glasses near their measured densities. So fast a quench leaves more disorder than a real glass has, and the composition may really crystallise or unmix.", "cell": "Number 6 of 6. One cell's values scatter about the glass's.", "atoms_in_the_cell": {"Ge": 21, "Se": 28, "Te": 51}, "structure": {"method": "A learned potential's quench, last relaxed in r²SCAN+rVV10 by our DFT code.", "cubic_cell_side_angstrom": 14.959, "positions_angstrom": {"Ge": [[4.46, 2.62, 10.16], [5.99, 12.68, 11.53], [2.77, 5.78, 10.88], [6.52, 3.0, 3.17], [7.7, 11.65, 14.46], [6.42, 12.27, 2.78], [11.14, 1.59, 10.84], [3.01, 8.46, 12.38], [3.5, 5.11, 7.48], [10.05, 8.15, 10.5], [13.74, 5.51, 5.14], [3.12, 1.92, 2.06], [5.07, 14.44, 14.6], [12.84, 9.27, 8.34], [0.94, 10.29, 9.74], [0.54, 2.61, 7.14], [14.82, 8.64, 3.64], [9.57, 8.48, 14.06], [2.1, 7.57, 0.88], [8.53, 4.7, 0.73], [7.58, 8.41, 8.28]], "Se": [[2.69, 10.57, 11.35], [2.53, 3.43, 6.11], [11.73, 14.23, 11.04], [7.74, 8.56, 10.63], [7.75, 10.61, 1.61], [6.44, 1.97, 11.35], [14.87, 12.45, 10.14], [3.49, 9.04, 14.6], [7.84, 14.14, 3.27], [8.15, 6.21, 7.57], [4.33, 14.19, 12.32], [14.26, 8.73, 10.3], [1.81, 6.18, 8.76], [5.33, 4.31, 8.75], [13.16, 1.72, 14.9], [5.93, 10.88, 13.09], [8.1, 2.45, 1.44], [4.68, 7.11, 11.33], [0.71, 6.86, 5.0], [10.92, 7.27, 12.52], [2.91, 3.59, 11.71], [5.55, 5.11, 2.68], [12.84, 9.39, 4.64], [4.81, 1.44, 3.66], [11.0, 10.17, 9.8], [1.23, 6.87, 12.36], [8.12, 13.65, 11.24], [9.73, 10.82, 13.42]], "Te": [[10.42, 6.14, 8.84], [3.95, 13.72, 5.27], [9.96, 4.27, 4.25], [5.04, 6.66, 6.01], [1.46, 14.3, 14.57], [11.62, 7.06, 4.79], [9.69, 2.21, 12.92], [11.09, 5.24, 0.58], [13.14, 11.49, 13.64], [11.58, 11.66, 1.0], [1.59, 13.16, 6.55], [0.59, 11.66, 14.87], [7.9, 9.23, 4.68], [3.34, 0.56, 8.99], [5.44, 11.85, 9.14], [11.07, 0.5, 3.21], [0.76, 1.4, 9.44], [2.09, 5.11, 0.03], [1.04, 0.3, 2.25], [7.1, 5.13, 13.55], [4.25, 2.0, 14.69], [11.68, 13.1, 4.47], [5.05, 8.84, 7.75], [7.82, 6.37, 2.62], [1.9, 10.27, 3.69], [11.92, 2.33, 5.13], [3.45, 8.1, 3.05], [13.63, 12.07, 7.95], [11.33, 13.8, 8.53], [0.22, 0.63, 5.45], [2.14, 4.3, 2.71], [11.11, 0.29, 14.34], [5.97, 0.16, 6.78], [10.68, 7.84, 1.44], [13.73, 12.38, 2.67], [7.02, 7.8, 14.1], [13.55, 4.36, 7.48], [5.69, 10.97, 4.95], [8.23, 12.34, 8.95], [13.18, 3.21, 10.93], [9.3, 9.96, 6.97], [14.55, 1.53, 12.81], [7.69, 14.25, 14.65], [9.63, 1.95, 8.75], [14.11, 3.49, 3.51], [7.76, 3.12, 5.46], [8.15, 3.65, 10.4], [4.2, 12.79, 1.46], [1.56, 10.14, 7.24], [8.11, 13.7, 5.8], [14.5, 8.13, 1.09]]}}, "density": {"method": "The volume that VASP's r²SCAN+rVV10 gave after the learned potential's quench.", "known_error": "It was about 4% under the measured density in 32 chalcogenide glasses and films.", "g_per_cm3": 5.08}, "thermal_conductivity": {"method": "Calculated by the harmonic theory of Allen and Feldman, in r²SCAN+rVV10 without spin, by our plane-wave PAW DFT code. That relaxed the cell's atoms again at its volume, to 0.003 eV/Å, and found its force constants by perturbation theory, at 300 eV and Γ. They were interpolated to 4×4×4 wavevectors. The long-ranged forces of the Born charges are left out in this cell, and the levels there are smeared by 0.05 eV. A mode's diffusivity sums its couplings to the others by the heat flux, and we gave that sum's delta function a Gaussian's standard deviation of 0.31 meV, which is four spacings of the lower half of the modes. The modes have Bose–Einstein statistics, and the structure is frozen at every temperature. Anharmonicity, the long free paths of sound waves, any electrons' heat and a film's interfaces are left out.", "known_error": "It usually reads low, and it failed its check on changes. For about 35 chalcogenide glasses and films at room temperature, it gave a median of about 0.75 of the measured value, and 0.6 to 1.15 for eight in ten. Most bulk selenides read about 0.7, as did Ge₂Sb₂Te₅, the best-measured film, while one laboratory's films and two Te-rich glasses mostly read high. It followed the changes among bulk Ge–Ga–Se glasses, but among like tellurides it did worse than assuming none. Other temperatures are unchecked, and many such glasses soften or crystallise below 600 K.", "at_300_k_w_per_m_k": 0.118, "along_x_y_and_z_at_300_k_w_per_m_k": [0.108, 0.116, 0.131], "by_temperature_w_per_m_k": {"100 K": 0.112, "150 K": 0.115, "200 K": 0.117, "250 K": 0.118, "300 K": 0.118, "400 K": 0.118, "500 K": 0.119, "600 K": 0.119}, "notes_on_the_results": {"cautions": ["Its response to a field was very uneven, or off by over 10% by the program's estimate, so it was run again without the field."]}}, "run_times": ["r²SCAN+rVV10 relaxation, perturbation theory with a field and Allen–Feldman sums in our DFT code (100 atoms): 3,620 s on 16 vCPUs (AMD EPYC).", "r²SCAN+rVV10 relaxation, perturbation theory and Allen–Feldman sums in our DFT code (100 atoms): 3,602 s on 16 vCPUs (Intel Xeon)."]}